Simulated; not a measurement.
{"property": "capture of carriers at a defect's level", "host": "β-Si₃N₄", "formula": "Si3N4", "space_group": "P6_3/m", "defect": "Re on a site of Si", "symbol": "Re_Si", "level": "(0/-1)", "series": ["Capture at the levels of Re_Si in β-Si₃N₄", "Capture at the (0/-1) level of Re_Si in β-Si₃N₄, alone and with a neighbouring defect", "Capture at the (0/-1) level of defects on a site of Si in β-Si₃N₄", "Capture at the (0/-1) level of Re on a cation's site, in several hosts"], "method": "Every value is calculated by DFT, and not measured, in our plane-wave PAW DFT code. Each is under its method's name: the screened hybrid HSE06; DD-r²SCAN, which is r²SCAN with a share of 1/ε∞ = 0.248 of unscreened exact exchange; the middle-range hybrid HISS; or plain r²SCAN, whose gap is too narrow. The cell has 168 sites, on r²SCAN's lattice, with one mean-value k-point and smooth cutoffs centred on 480 eV (HSE06 and HISS) and 510 eV (DD-r²SCAN and r²SCAN). Each charge's start came from a search of many sites, shapes and spins in r²SCAN and HSE06. HSE06 relaxed those starts. To find two states that a downhill path joins, one charge's structure is then given the other charge and relaxed. Each method relaxed both states at those spins, and followed each along the line through the minima, with closed shells kept unpolarised. Lower electronic states were searched for at both minima's structures, and not at the other points. The points take a looser SCF tolerance than the default, which moved a test's energy by under 0.2 meV. Where the carrier leaves its orbital on the defect, the difference of the two curves is extended as a straight line. Levels have Kumagai and Oba's correction (Phys. Rev. B 89, 195205), and count from that method's own band edges. The ions beyond the cell are added, as a second vibration that a point charge displaces, to the relaxation energies, Huang–Rhys factors, light, barriers and cross-sections. Cross-sections follow Alkauskas, Yan and Van de Walle (Phys. Rev. B 90, 075202), on each method's anharmonic curves. All take HSE06's electron–phonon coupling with the bands within 26 meV of the edge, uncorrected for the cell's charge, and a point charge's Sommerfeld factor at HSE06's harmonic mean mass. That analysis is by our own code. There is no spin–orbit coupling, dispersion term, vibrational entropy or narrowing of the gap by vibrations.", "lab_check": {"result": "This kind missed most of the marks that were set before it was compared with measurements. Only its levels passed. The figures are HSE06's, mostly for Si, Ge and GaN, and no gate oxide or silicon nitride was checked.", "levels": "Passed in HSE06 and DD-r²SCAN, and missed in the other two. 55 of 57 were found, and missed by 0.13 eV on average (10% of the gap), and by up to 0.67. DD-r²SCAN's missed by 0.13, HISS's by 0.18 and r²SCAN's by 0.28. Differences within a host missed by 0.14 eV, which is 90% of their mean size, though those over 0.2 eV had the right sign in 93% of pairs. The only three in oxides (Ga₂O₃ and ZnO) were all about 0.4 eV too shallow (34 to 71% of their depth). HSE06's gaps of GaN and AlN are 8% too narrow, and the other hybrids' 5 to 16% too wide. Oxides' gaps may be further off.", "relaxation_energies": "Missed. 20 were too large by 0.17 eV on average (53% of the measured mean), as an offset and not a factor, and the other hybrids' were larger still. In GaN about 0.07 eV of that comes from how the measured ones are defined. Changes within a host were good to 28%, and those over 0.1 eV had the right sign in 96% of pairs. Ten phonon energies were 37% too low, largely as they leave out the ions beyond the cell.", "light": "Missed. All 16 energies were too low, by 0.45 eV on average (17%; DD-r²SCAN's missed by 12% and HISS's by 11%) and by up to 1.3 in ZnO, though changes over 0.2 eV within a host all had the right sign. Ten widths in GaN were within 11% on average, but their order was unreliable.", "cross_sections": "Missed badly. 30 of 44 got a value. The 16 that release under three times their relaxation energy were off by a median factor of 10, and by up to 10⁵. The other 14 were off by a median factor of about 6,000, and by up to 10¹⁰ or more, nearly all too low, as were all 7 at attractive centres.", "barriers": "Missed. The cross-sections' own had a value for only 11, which missed by 0.02 eV on average, or as much as their size. Of the 16 classical barriers on the curves, 8 were under 0.1 eV, and the rest were 0.12 to 2.3 eV. So a high barrier or a small cross-section here doesn't show that the real capture is slow."}, "known_error": "A random sample, of 69 levels of 25 defects, was repeated in HSE06 in a cell about twice as large, at one k-point. In gaps over 2 eV the levels moved by 0.3% of the gap on average, the relaxation energies by 1.5% of their mean and the barriers by 5% of theirs. In narrower gaps those were 1.3%, 7% and 27%, the last mostly in a few cases. Cross-sections typically moved under twofold, but at worst by over 10⁵ (in Ge). By the later, fuller set of those repeats, about one in nine distances between the minima, and one in seven Huang–Rhys factors, moved by 10% or more. Searching 26 crossings in all coordinates changed their barriers by about 20% of their mean, and lowered 5 by over 0.1 eV. In a small cell, VASP's HSE06 repeated 172 sums of the two relaxation energies to 0.3% of their mean in the wider gaps, and to 0.5% in the narrower. In one more it ended in another electronic state, and was 55% higher. A barrier that rests on an extended curve is rough. Searching 47 defects again, with three times the random moves, found a state that was over 0.1 eV lower at 5 of their 154 stable charges (3%), all in oxides.", "definitions": "Q is the mass-weighted distance along the straight line from the higher charge's minimum (x = 0) to the lower's (x = 1). A charge's relaxation energy is its energy at the other's structure above its own minimum. Its phonon energy is from the cell's curvature along Q about that minimum, and its Huang–Rhys factor counts the phonons in its relaxation. A barrier on the curves is the least classical energy at which the two states meet, with the carrier at its band's edge. Tunnelling or a crossing off the line can make a real activation energy far lower, and a repulsive centre's field adds to it. Marcus's is (released − λ)²/4λ, for the mean relaxation energy λ, where the two are within twofold. A capture is inverted if it releases more than the final charge's relaxation energy. Light's energies are vertical ones, between the level and that band's edge. They're given where they lie in the gap and both charges keep the carrier on the defect, and don't show that it glows. A width is at half height, for a Gaussian. It takes one vibration along the line for all those in the cell, and so is narrower than they would give wherever soft and stiff ones both take part. A cross-section is for direct capture by many phonons alone, into one final structure, and is the coefficient over √(3kT/m), with the density-of-states mass. It leaves out capture through excited or hydrogen-like states, other vibrations, Auger capture and light, so a real one can be far larger. The carrier is taken to be in its band, though many oxides trap holes by themselves. A host's atom between the sites, with an empty site beside it, has sometimes just swung aside by about 1 Å, with its bonds whole. A small v is a vacancy.", "band_gap_eV": {"HSE06": 5.77, "DD-r²SCAN": 6.95, "HISS": 6.62, "r²SCAN": 4.99}, "level_above_valence_band_eV": {"HSE06": 3.46, "DD-r²SCAN": 4.06, "HISS": 3.97, "r²SCAN": 2.93}, "distance_between_the_minima_u½Å": {"HSE06": 1.66, "DD-r²SCAN": 1.73, "HISS": 1.69, "r²SCAN": 1.68}, "longest_move_of_an_atom_Å": {"HSE06": 0.1, "DD-r²SCAN": 0.11, "HISS": 0.11, "r²SCAN": 0.1}, "part_of_each_relaxation_energy_from_ions_beyond_the_cell_eV": 0.21, "states": [{"charge": 0, "net_spin_μB": 1, "structure_in_HSE06": "One Re lies 0.34 Å from a 4-fold site of Si, with 5 N at 1.88 to 2.58 Å.", "relaxation_energy_eV": {"HSE06": 0.66, "DD-r²SCAN": 0.69, "HISS": 0.71, "r²SCAN": 0.64}, "phonon_energy_meV": {"HSE06": 37, "DD-r²SCAN": 37, "HISS": 38, "r²SCAN": 36}, "Huang_Rhys_factor": {"HSE06": 14.0, "DD-r²SCAN": 15.0, "HISS": 15.0, "r²SCAN": 14.0}}, {"charge": -1, "net_spin_μB": 0, "structure_in_HSE06": "One Re lies 0.43 Å from a 4-fold site of Si, with 5 N at 1.89 to 2.52 Å.", "relaxation_energy_eV": {"HSE06": 0.67, "DD-r²SCAN": 0.7, "HISS": 0.71, "r²SCAN": 0.64}, "phonon_energy_meV": {"HSE06": 38, "DD-r²SCAN": 37, "HISS": 39, "r²SCAN": 36}, "Huang_Rhys_factor": {"HSE06": 14.0, "DD-r²SCAN": 15.0, "HISS": 15.0, "r²SCAN": 14.0}}], "electron_capture": {"reaction": "Re_Si(0) + e⁻ → Re_Si(-1)", "centre": "neutral", "energy_released_eV": {"HSE06": 2.3, "DD-r²SCAN": 2.89, "HISS": 2.65, "r²SCAN": 2.06}, "Marcus's_barrier_eV": {"HSE06": 1.01, "DD-r²SCAN": 1.74, "HISS": 1.33, "r²SCAN": 0.78}, "emitted_light_eV": {"HSE06": 1.64, "DD-r²SCAN": 2.19, "HISS": 1.94, "r²SCAN": 1.41}, "its_width_at_0_K_eV": {"HSE06": 0.49, "DD-r²SCAN": 0.5, "HISS": 0.51, "r²SCAN": 0.48}, "absorbed_light_that_frees_the_carrier_eV": {"HSE06": 2.97, "DD-r²SCAN": 3.58, "HISS": 3.36, "r²SCAN": 2.7}, "doubts_on_the_cross_section": "In HSE06 the capture releases over three times its relaxation energy, where one vibration gives far too little, and other routes usually take over. The coupling along the line is very weak, as it is where symmetry forbids it, so other vibrations, or a band just past the edge, may carry the capture.", "direct_multiphonon_cross_section_at_300_K_cm²": {"HSE06": "under 1e-24", "DD-r²SCAN": "under 1e-24", "HISS": "under 1e-24", "r²SCAN": 9.8e-24}, "in_HSE06": {"coupling_eV_per_u½Å": 0.0004, "coupling_taken_at": "Re_Si(-1)", "Sommerfeld_factor_at_300_K": 1.0}}, "hole_capture": {"reaction": "Re_Si(-1) + h⁺ → Re_Si(0)", "centre": "attractive", "energy_released_eV": {"HSE06": 3.46, "DD-r²SCAN": 4.06, "HISS": 3.97, "r²SCAN": 2.93}, "barrier_rests_on_an_extended_curve_in": "HSE06, DD-r²SCAN, HISS and r²SCAN", "barrier_on_the_curves_eV": {"HSE06": "over 2.5", "DD-r²SCAN": "over 2.5", "HISS": "over 2.5"}, "Marcus's_barrier_eV": {"HSE06": "over 2.5", "DD-r²SCAN": "over 2.5", "HISS": "over 2.5", "r²SCAN": 2.04}, "emitted_light_eV": {"HSE06": 2.8, "DD-r²SCAN": 3.37, "HISS": 3.27, "r²SCAN": 2.29}, "its_width_at_0_K_eV": {"HSE06": 0.49, "DD-r²SCAN": 0.5, "HISS": 0.5, "r²SCAN": 0.48}, "absorbed_light_that_frees_the_carrier_eV": {"HSE06": 4.13, "DD-r²SCAN": 4.76, "HISS": 4.69, "r²SCAN": 3.58}, "doubts_on_the_cross_section": "In HSE06 the capture releases over three times its relaxation energy, where one vibration gives far too little, and other routes usually take over. An attractive centre often captures much faster through its hydrogen-like states.", "direct_multiphonon_cross_section_at_300_K_cm²": {"HSE06": "under 1e-24", "DD-r²SCAN": "under 1e-24", "HISS": "under 1e-24", "r²SCAN": "under 1e-24"}, "in_HSE06": {"coupling_eV_per_u½Å": 0.0092, "coupling_taken_at": "Re_Si(0)", "Sommerfeld_factor_at_300_K": 21.0}}, "agreement_between_methods": {"the_level_lies": {"in the gap's upper half": "HSE06, DD-r²SCAN, HISS and r²SCAN"}, "the_lower_barrier_on_the_curves_is": {"the electron's": "HSE06, DD-r²SCAN, HISS and r²SCAN"}, "the_electron's_capture_is": {"inverted": "HSE06, DD-r²SCAN, HISS and r²SCAN"}, "the_hole's_capture_is": {"inverted": "HSE06, DD-r²SCAN, HISS and r²SCAN"}, "range_of_λ_among_the_hybrids_as_percent_of_its_mean": 6}, "atoms_in_HSE06": {"orbital_that_takes_the_carrier": "By Löwdin's projections at x = 0.5 and one k-point, which can make like atoms differ, it has 72% on Re1 (mostly d), 8% on N3 (mostly p) and 7% on N2 (mostly p), and 0% on the half of the atoms that is furthest from the defect.", "bonds_and_near_distances_that_change_most_Å_from_0_to_-1": ["N4–Re1 2.044 → 2.112", "N5–Re1 2.582 → 2.515", "N3–Re1 1.916 → 1.977", "N2–Re1 1.916 → 1.977", "N3–Si2 1.708 → 1.673", "N2–Si1 1.708 → 1.673"], "columns": "atom | place at x = 0, in Å from the defect's middle | move to x = 1, in Å | moments at x = 0 and 1, in μB | Bader charges likewise", "nearest_atoms": ["Re1 | 0.00 0.00 0.00 | -0.05 0.09 0.00 | 0.70 0.00 | 1.83 1.49", "N1 | 0.53 1.81 0.00 | 0.03 0.07 0.00 | 0.00 0.00 | -2.00 -2.09", "N2 | -0.57 -0.71 -1.69 | 0.02 -0.07 -0.02 | 0.08 0.00 | -2.07 -2.17", "N3 | -0.57 -0.71 1.69 | 0.02 -0.07 0.01 | 0.08 0.00 | -2.07 -2.17", "N4 | 1.86 -0.85 0.00 | 0.00 0.03 0.00 | 0.02 0.00 | -2.11 -2.16", "N5 | -2.13 1.46 0.00 | -0.02 0.02 0.00 | 0.00 0.00 | -2.33 -2.35", "Si1 | -1.96 -1.68 -1.49 | 0.01 0.01 0.01 | 0.01 0.00 | 3.19 3.19", "Si2 | -1.96 -1.68 1.49 | 0.01 0.01 -0.01 | 0.01 0.00 | 3.19 3.19"]}, "curves_in_HSE06": {"columns": "x | Q in u½Å | the cell's energy in eV above its own minimum, of Re_Si(0) | of Re_Si(-1). Brackets mark a point that the curve leaves out, as one charge's electrons are changing their state there or before it, and a dash one that wasn't obtained.", "points": ["-2.49 | -4.12 | 2.573 | (4.903)", "-1.79 | -2.97 | 1.387 | 3.341", "-1.16 | -1.92 | 0.593 | 2.065", "-0.55 | -0.92 | 0.138 | 1.096", "0.00 | 0.00 | 0.000 | 0.461", "0.25 | 0.41 | 0.028 | 0.261", "0.50 | 0.83 | 0.114 | 0.116", "0.75 | 1.24 | 0.258 | 0.029", "1.00 | 1.66 | 0.458 | 0.000", "1.55 | 2.56 | 1.096 | 0.141", "2.13 | 3.53 | (1.992) | 0.598", "2.74 | 4.53 | – | 1.393", "3.38 | 5.60 | – | 2.588"]}, "host_crystal": {"primitive_cell_Å": ["0.0000 0.0000 -2.9061", "3.8027 -6.5865 0.0000", "-7.6055 0.0000 0.0000"], "supercell_matrix": [[0, 2, 1], [0, 1, -1], [-4, -1, 0]], "nearest_image_Å": 13.2, "means_over_directions_in_r²SCAN": {"optical_permittivity": 4.02, "static_permittivity": 7.75, "mean_longitudinal_optical_phonon_meV": 130}, "masses_of_one_band_and_valley_in_HSE06": {"electron": {"density_of_states": 0.71, "harmonic_mean": 0.47}, "hole": {"density_of_states": 1.0, "harmonic_mean": 0.96}}}, "run_times": ["HSE06 relaxation and search for lower electronic states in our DFT code, 3 runs (168 atoms): 32 to 44 s each on one H200.", "HSE06 in our DFT code: both charges' relaxations, the points of both curves, and the searches for lower electronic states (168 atoms): 186 s on one H200.", "HSE06 relaxation of the perfect supercell, and band edges in the primitive cell, in our DFT code (168 atoms): 27 s on one H200.", "HSE06 electron–phonon couplings with the band edges in our DFT code (168 atoms): 85 s on one H200.", "DD-r²SCAN in our DFT code: both charges' relaxations, the points of both curves, and the searches for lower electronic states (168 atoms): 282 s on one H200.", "DD-r²SCAN relaxation of the perfect supercell, and band edges in the primitive cell, in our DFT code (168 atoms): 17 s on one H200.", "HISS in our DFT code: both charges' relaxations, the points of both curves, and the searches for lower electronic states (168 atoms): 277 s on one H200.", "HISS relaxation of the perfect supercell, and band edges in the primitive cell, in our DFT code (168 atoms): 37 s on one H200.", "r²SCAN in our DFT code: both charges' relaxations, the points of both curves, and the searches for lower electronic states (168 atoms): 480 s on 32 vCPUs (AMD EPYC).", "r²SCAN relaxation of the perfect supercell, and band edges in the primitive cell, in our DFT code (168 atoms): 12 s on 32 vCPUs (AMD EPYC)."]}